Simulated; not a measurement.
{"formula": "Ba2Sr6Au", "space_group": "Fm-3m", "property": "orbital make-up of the electronic states", "method": {"name": "r²SCAN, with Löwdin's projections of the states", "program": "our DFT code", "known_error": "In our tests on 61 crystals, our DFT code and VASP agreed within 0.05 eV on a centre and 1 point on a share nine times in ten, but another choice of orbitals often changes a share by 10 to 60% of itself, and typically moves a centre by 0.1 eV, or by 0.3 for an early metal's d and 0.7 for a metal's p."}, "notes": ["Our DFT code projects the states on free atoms' orbitals, made orthogonal by Löwdin's method, and our own script averages over energy, so counts and shares are approximate.", "The values leave out spin–orbit coupling.", "The remaining notes are on the crystal's structure and ground state.", "r²SCAN can give a metal moments that are too large, or that the real one lacks, and can choose the wrong order."], "caution": "Some of these results are doubtful; see the notes after them.", "structure": {"cell": {"a": 12.507}, "sites": [["Ba", "8c", 0.25, 0.25, 0.25], ["Sr", "24e", 0.2488, 0, 0], ["Au", "4a", 0, 0, 0]], "relaxed_in": "r²SCAN", "starting_structure": "a calculated one from the Alexandria database"}, "values": {"filled_shells": null, "shares_at_the_fermi_level_percent": null}, "ground_state": {"method": "r²SCAN", "program": "our DFT code", "energy_above_hull_meV_per_atom": 0, "magnetic_order": "ferromagnetic"}, "notes_on_the_results": {"notes": ["A run for this analysis departs from the ground state's: a moment differs by 0.23 μB. So one of the two isn't converged, or they are in different states. For that reason its figures, which follow, don't count as the crystal's values. Filled states per atom, of the shells that this analysis covers, with their centre, and in brackets their mean energies around the 10% and the 90% mark: Ba 5p, 6.0 electrons at −14.86 eV (−14.88 to −14.84); Au 5d, 9.9 electrons at −4.98 eV (−5.03 to −4.94). Energies are from the Fermi level, and states are counted down to −12 eV, or −17 for Ba 5p. A shell may have gaps between its marks, and a little weight in a distant band can pull either one far out.", "A run for this analysis departs from the ground state's: a moment differs by 0.23 μB. So one of the two isn't converged, or they are in different states. For that reason its figures, which follow, don't count as the crystal's values. States at the Fermi level, per eV and per atom of each element: Ba 5d 1.454, Sr 4d 0.870 and Au 5d 0.014. So the states there are 29% Ba 5d, 52% Sr 4d and 19% in other orbitals. The d shells of Ba and Sr are wide enough to take in part of their neighbours' states, so their shares can be too high. All the states, of both spins, per eV and atom: 1.122 at the Fermi level. Below it they average 0.823 over 0.3 eV and 0.801 over 1.5 eV, and above it 1.621 and 1.641. Within 1.5 eV of the Fermi level, and averaged over about 0.1 eV, that density is highest (2.08) at +1.10 eV. It is lowest (0.57) at −0.90 eV."]}, "run_times": {"this_property": ["Our DFT code, r²SCAN single point with density of states, 8 runs (9 atoms, 9×9×9 k-mesh for the density of states, spin-polarised): from 70 s (5×5×5 k-mesh) to 2.5 min (8×8×8 k-mesh) on 16 vCPUs (AMD EPYC), summing to 14 min.", "Of these, the runs added for the analysis of the shells (methods run: r²SCAN) used 1.8 vCPU-hours.", "Of these, the runs added for the analysis of the Fermi level (methods run: r²SCAN) used 1.8 vCPU-hours.", "A calculation may also rest on runs that weren't added for it."]}}